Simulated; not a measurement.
{"formula": "Ni(OH)2", "space_group": "P-3m1", "property": "band gap", "method": {"name": "HSE06, without phonons or spin–orbit coupling", "program": "dft", "known_error": "In our tests on 44 magnetic insulators of 3d metals, HSE06 missed the measured gap, mostly an edge of absorption, by 0.7 eV on average, and was usually too wide."}, "notes": ["Whether the gap is direct is judged in the zone of the magnetic cell, which is twice as large as the crystal's primitive cell and folds its bands.", "Excitations within a partly filled d shell can absorb light far below this gap.", "The remaining notes are on the crystal's structure and ground state.", "r²SCAN+U+rVV10 can choose the wrong magnetic order, or give one to a crystal that really has none."], "structure": {"cell": {"a": 3.124, "c": 4.474}, "sites": [["Ni", "1a", 0, 0, 0], ["O", "2d", "1/3", "2/3", 0.2267], ["H", "2d", "1/3", "2/3", 0.4421]], "relaxed_in": "r²SCAN+U+rVV10 (U = 2.4 eV on Ni)", "starting_structure": "a calculated one from the Materials Project"}, "values": {"band_gap_eV": 4.87, "gap_type": "direct", "least_direct_gap_eV": 4.87, "sizes_of_the_largest_moments_within_atomic_spheres_μB": {"Ni": 1.73}}, "measured": ["Measured: band gap 3.5 eV (powder, UV-Vis diffuse reflectance edge).", "Measured: optical gap 3.7 eV (approximate, p-type, discharged electrode material, optical absorption).", "Measured: ordered moment 2 μB (beta, brucite type, powder, for Ni, neutron diffraction)."], "ground_state": {"method": "r²SCAN+U+rVV10", "program": "dft", "energy_above_hull_meV_per_atom": 0, "band_gap_eV": 3.66, "magnetic_order": "antiferromagnetic"}, "run_times": {"this_property": ["HSE06 single point with band energies (10 atoms, 72 k-points, bands at 1 k-point, spin-polarised): 8 s on 16 vCPUs (AMD EPYC)."]}}